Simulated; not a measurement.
{"formula": "Rb2ZnF5", "space_group": "P4/mmm", "property": "refractive index and optical absorption", "method": {"name": "r²SCAN by independent particles, moved to HSE06's gap, without excitons, local fields, phonons or spin–orbit coupling", "program": "dft", "known_error": "We have no test on magnets, and in our tests on 54 other crystals with direct gaps over 1.2 eV, it missed the refractive index measured below the gap by 3% on average."}, "notes": ["The onsets share the error of HSE06's gap. We have no test on such magnets, and in our tests on 44 magnetic insulators of 3d metals HSE06 missed the measured gap by 0.7 eV on average.", "The remaining notes are on the crystal's structure and ground state.", "By the formula's charges, its anions' p bands have holes, which r²SCAN tends to spread too far. A real crystal would probably trap those, on single anions or between two, and so have a wider gap.", "r²SCAN can choose the wrong magnetic order, or give one to a crystal that really has none."], "caution": "Some of these results are doubtful; see the notes after them.", "structure": {"cell": {"a": 5.988, "c": 4.095}, "sites": [["Rb", "2e", 0, 0.5, 0.5], ["Zn", "1a", 0, 0, 0], ["F", "1b", 0, 0, 0.5], ["F", "4j", 0.2219, 0.2219, 0]], "relaxed_in": "r²SCAN", "starting_structure": "a calculated one from the Alexandria database"}, "values": {"refractive_index_at_long_wavelengths": 1.58, "electronic_permittivity": 2.48, "refractive_index_at_589_nm": 1.71, "refractive_index_at_589_nm_by_polarisation": {"across c": 1.85, "along c": 1.4}, "birefringence_at_long_wavelengths": 0.265, "birefringence_at_589_nm": 0.449, "abbe_number": null, "onset_of_direct_absorption_at_1_per_μm_eV": 2.5, "onset_above_band_gap_eV": 0.82, "onset_of_direct_absorption_at_10_per_μm_eV": 2.53, "direct_absorption_at_589_nm_per_μm": 0.025, "efficiency_of_an_ideal_solar_cell_0.5_μm_thick_by_direct_absorption_percent": 8.4}, "ground_state": {"method": "r²SCAN", "program": "dft", "energy_above_hull_meV_per_atom": 0, "magnetic_order": "antiferromagnetic"}, "notes_on_the_results": {"notes": ["Every transition is moved up by 1.39 eV, which makes the least direct gap 1.68 eV, as in HSE06. That is also its band gap.", "The transition across r²SCAN's least direct gap is forbidden or nearly so: its Kane energy 2|p|²/m is under 0.01 eV. The first transition at that point whose mean Kane energy is 1 eV or more lies 2.63 eV higher.", "Direct absorption that is under 1 per μm, but can still matter in a thick piece, begins at the least direct gap of 1.68 eV.", "Some polarisation reaches 1 per μm at 2.50 eV, but from 5.14 to 8.72 eV none does, and only at 8.84 eV do they all. By axis, it is first reached at 2.50 eV across c and 8.84 eV along c. In between, the strongest absorption falls back to 0.00 per μm, at 6.13 eV.", "Up to 9 eV, the mean ε₂, smoothed by 0.1 eV, has peaks of 2.1 at 3.1 eV and 7.2 at 4.4 eV.", "Light of 589 nm lies above the direct gap, so the index there is the real part of a complex one, which we haven't tested and which can change fast with the wavelength. The mean index rises by 0.5976 from 656 to 486 nm, for an Abbe number of 1.2, which doesn't count, since the crystal absorbs at or near those wavelengths.", "Sunlight (AM1.5G) offers 23.0 mA/cm² above the band gap of 1.68 eV, of which a film 500 nm thick on a mirror, with no reflection at its front, absorbs 6.7. With only the radiative loss of a perfect absorber with that gap, a film's efficiency would be 8.4%. That is as uncertain as the absorption near the edge.", "The shift exceeds the gap that it corrects, so the strength of the absorption near the edge is uncertain. Where that absorption is strong, the index is uncertain too, even at long wavelengths. In a magnet one shift for all transitions is crude, and those within an ion's own shell, which colour many such crystals, are missing.", "A weaker band lies below the main absorption, and the onset at 1 per μm may be either's."]}, "run_times": {"this_property": ["HSE06 single point with band energies (16 atoms, 3×3×3 k-mesh, bands at 4 k-points, spin-polarised): 14 s on 16 vCPUs (AMD EPYC).", "r²SCAN single point with independent-particle optics (16 atoms, 288 k-points, 144-point k-mesh for the optics, 123 bands, k·p interpolation between the k-points, spin-polarised): 45 s on 16 vCPUs (Intel Xeon).", "r²SCAN single point with independent-particle optics (16 atoms, 288 k-points, 1 k-point for the optics, 20 empty bands, spin-polarised): 10 s on 16 vCPUs (AMD EPYC).", "Together these used 18 vCPU-minutes."]}}